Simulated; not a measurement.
{"formula": "Ca3Sn4Te8", "space_group": "C2/m", "property": "electric field gradients and quadrupole couplings", "method": {"name": "r²SCAN+rVV10", "program": "dft", "known_error": "In our tests on 74 crystals, 83 quadrupole couplings of various elements lay typically 10% from the measured ones, and within 25% four times in five, though small ones can be far off."}, "notes": ["The gradients are for atoms at rest. Vzz is the tensor's principal value of largest size. A coupling is the size of eQVzz/h, for the isotope's tabulated quadrupole moment Q (Stone, IAEA, INDC(NDS)-0833, 2021). A site's number counts its element's sites in the structure's order.", "Spin–orbit coupling is left out, which can move the gradients at and beside Sn and Te. In our tests it moved some heavy elements' by next to nothing, and Bi's in Bi₂Se₃ by over half."], "caution": "Some of these results are doubtful; see the notes after them.", "structure": {"cell": {"a": 12.532, "b": 12.56, "c": 8.83, "beta": 134.39}, "sites": [["Ca", "2a", 0, 0, 0], ["Ca", "4e", 0.25, 0.25, 0], ["Sn", "2b", 0, 0.5, 0], ["Sn", "2d", 0, 0.5, 0.5], ["Sn", "4f", 0.25, 0.25, 0.5], ["Te", "4g", 0, 0.2499, 0], ["Te", "4h", 0, 0.2563, 0.5], ["Te", "4i", 0.2549, 0, 0.5005], ["Te", "4i", 0.2598, 0, 0.02]], "relaxed_in": "r²SCAN+rVV10", "starting_structure": "a calculated one from the Alexandria database"}, "values": {"sites": {"Ca1": {"Vzz_1e21_V_per_m2": -0.46, "asymmetry": 0.82, "Vzz_axis": "at 23° to its shortest bond (to Te)", "isotope": "43Ca", "quadrupole_coupling_size_MHz": 0.45, "highest_NQR_line_MHz": 0.089}, "Ca2": {"Vzz_1e21_V_per_m2": -0.24, "asymmetry": 0.88, "Vzz_axis": "at 85° to its shortest bond (to Te)", "isotope": "43Ca", "quadrupole_coupling_size_MHz": 0.239, "highest_NQR_line_MHz": 0.047}, "Sn1": {"Vzz_1e21_V_per_m2": -1.41, "asymmetry": 0.86}, "Sn2": {"Vzz_1e21_V_per_m2": -1.78, "asymmetry": 0.66}, "Sn3": {"Vzz_1e21_V_per_m2": 2.57, "asymmetry": 0.75}, "Te1": {"Vzz_1e21_V_per_m2": 22.5, "asymmetry": 0.88}, "Te2": {"Vzz_1e21_V_per_m2": -31.5, "asymmetry": 0.21}, "Te3": {"Vzz_1e21_V_per_m2": -16.7, "asymmetry": 0.4}, "Te4": {"Vzz_1e21_V_per_m2": 22.9, "asymmetry": 0.91}}}, "ground_state": {"method": "r²SCAN+rVV10", "program": "dft", "energy_above_hull_meV_per_atom": 58, "magnetic_order": "none"}, "notes_on_the_results": {"notes": ["At Sn1, Sn2, Sn3, Te1, Te2, Te3 and Te4, a coarser mesh of k-points may change the gradient by up to a quarter, or by 0.04 × 10²¹ V/m² where it is small.", "Where the asymmetry is near 1, Vzz's sign and axis say little."]}, "run_times": {"this_property": ["r²SCAN+rVV10 single point with electric field gradients, 2 runs (15 atoms): 32 s (392 k-points) and 35 s (192 k-points) on 16 vCPUs."]}}